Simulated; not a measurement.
{"formula": "Zr2Ni2AlSb", "space_group": "I-42d", "property": "piezoelectric response", "method": {"name": "r²SCAN, from the Berry phases and stresses of strained cells, the Born charges and the vibrations at Γ, at 0 K", "program": "dft", "known_error": "In our tests of r²SCAN on three crystals like wurtzite, d₃₃ was 2 to 20% from the measured one, and a soft crystal's coefficients, or those whose electrons' and atoms' parts largely cancel, can be much further off."}, "notes": ["The coefficients are the independent ones of one domain, in Voigt's notation, with x along a and y in the plane of a and b. e is for a held strain, and d for a free crystal. Both change sign in the inverted crystal.", "The values leave out spin–orbit coupling.", "The remaining notes are on the crystal's structure and ground state.", "In an intermetallic compound, boride, carbide or silicide of a transition metal, the gap in r²SCAN can be too wide as well as too narrow."], "structure": {"cell": {"a": 6.022, "c": 12.049}, "sites": [["Zr", "8c", 0, 0, 0.244], ["Ni", "8d", 0.2454, 0.25, 0.125], ["Al", "4a", 0, 0, 0], ["Sb", "4b", 0, 0, 0.5]], "relaxed_in": "r²SCAN", "starting_structure": "a calculated one from the Open Quantum Materials Database"}, "values": {"largest_longitudinal_e_C_per_m2": 0.25, "largest_longitudinal_d_pC_per_N": 1.7, "largest_shear_d_pC_per_N": 3.0, "size_of_hydrostatic_d_pC_per_N": 0.0, "largest_longitudinal_g_mV_m_per_N": 7.2, "largest_thickness_coupling_k2_percent": 0.1, "largest_shear_thickness_coupling_k2_percent": 0.3, "largest_clamped_film_e31f_C_per_m2": 0.25, "largest_harvesting_figure_GPa": 0.28, "e_C_per_m2": {"e14": -0.22, "e36": -0.2}, "d_pC_per_N": {"d14": -3.0, "d36": -2.7}, "elastic_constants_GPa": {"C11": 258, "C12": 72.1, "C13": 70.6, "C33": 251, "C44": 74.5, "C66": 74.9}}, "ground_state": {"method": "r²SCAN", "program": "dft", "energy_above_hull_meV_per_atom": 0, "magnetic_order": "none"}, "notes_on_the_results": {"notes": ["The longitudinal e is largest in size along (x, y, z) = (0.58, 0.58, 0.58), at −0.25 C/m². Of that, +0.07 comes from the electrons with the atoms held, and −0.32 from the atoms' shifts, to which the vibration at 236 cm⁻¹ (60% Zr and 30% Ni, by kinetic energy) gives −0.25.", "A plate's most nearly longitudinal thickness vibration has a coupling k² of up to 0.1%, with the plate's normal along (x, y, z) = (0.58, 0.58, 0.58). Along it, the static permittivity with the cell held is 26.0, and the stiffness against stretching is 232 GPa. A shear thickness vibration's k² is up to 0.3%, with the normal along the lattice's [110]. Its motion is along (x, y, z) = (0.00, 0.00, 1.00), with an e of 0.22 C/m² in size and a stiffness at zero field of 74.5 GPa. The static permittivity along that normal is 26.0.", "In a film that its substrate holds in the plane, the transverse coefficient e₃₁,f, which is the charge on its faces for a stretch in the plane, is up to 0.25 C/m² in size, with the film's normal along (x, y, z) = (0.39, 0.83, 0.40). With that normal, e₃₁,f is +0.25 C/m² for a stretch along (x, y, z) = (−0.70, −0.01, 0.71), against +0.05 for one across that. Of the +0.25, −0.07 comes from the electrons with the atoms held, and +0.32 from the atoms' shifts, to which the vibration at 236 cm⁻¹ (60% Zr and 30% Ni, by kinetic energy) gives +0.35. The harvesting figure e₃₁,f²/ε is up to 0.28 GPa, with the normal along (x, y, z) = (0.39, 0.83, 0.40), where the film's relative permittivity is 26.0.", "In size, the largest longitudinal d is 1.7 pC/N, along (x, y, z) = (0.58, 0.58, 0.58). The largest voltage coefficient g of a plate with electrodes on its faces, which is d over the free crystal's permittivity, both along its normal, is 7.2 mV m/N, along (x, y, z) = (0.58, 0.58, 0.58). The largest shear coefficient of any cut is 3.0 pC/N in size, with the field along a, and the shear in the plane normal to the field. The crystal isn't polar, so an equal pressure on all sides gives no polarisation."]}, "run_times": {"this_property": ["r²SCAN DFPT Γ-point phonons, permittivity and Born charges with their ground state (12 atoms, 200 k-points, further k-points of its own for the field's response): 1.7 min on 16 vCPUs (AMD EPYC).", "r²SCAN single point with Berry-phase polarisation (12 atoms, 8×8×8 k-mesh): 29 s on 4 vCPUs (AMD EPYC).", "r²SCAN single point with Berry-phase polarisation, 4 runs (12 atoms, 8×8×8 k-mesh): 18 to 32 s each on 16 vCPUs (AMD EPYC), summing to 1.7 min.", "Together these used 56 vCPU-minutes."]}}